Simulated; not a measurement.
{"fragment": "Al(CH3)2", "formula": "AlC2H6", "covered_by": "(MeCp)*, 5 in the cell, or 2.5 a nm²", "abbreviations": {"MeCp": "methylcyclopentadienyl, C6H7"}, "face": "Al₃Sc(111)", "about": "Part of a network of reactions for the thermal atomic layer deposition of Al3Sc on itself. The slab was cut from the crystal at rev-vdW-DF2's lattice (a = 4.094 Å), and is 7.3 Å thick, with its lowest 50% of atoms held and Al and Sc outermost. In rev-vdW-DF2 it had the lowest surface energy of 9 endings of 5 low-index faces that aren't polar, each in its smallest cell, at chemical potentials midway between those of the film's equilibria with its two neighbouring solids. In rev-vdW-DF2's tests of this slab with Cl, CO and an adatom, a finer k-mesh than the energies' moved an energy of adsorption by up to 0.03 eV (2.3%), a wider cell (where the site was the same) by 0.04 eV (2.8%), and more held layers by 0.11 eV (7.6%), where the percentages are of those energies' mean size.", "method": "Plane-wave PAW DFT in our DFT code. rev-vdW-DF2 made the structures and vibrations, from starts that learned potentials proposed, and r²SCAN+rVV10, optB88-vdW and RPBE are single points on those structures. optB88-vdW is close kin to rev-vdW-DF2, so their agreement shows little. RPBE has no dispersion, so it binds large fragments too weakly, to the slab and to each other. A star marks what is adsorbed. Energies are electronic, with no zero-point energy unless they say so. PET-MAD ran with D3 dispersion. The slab is Al84Sc28, with its lowest 56 atoms held, in a cell of 2.03 nm² by 25 Å, with a dipole correction. Its k-mesh is 2×2 shifted for structures and 2×2 shifted for energies, which are extrapolated from a Gaussian smearing of 0.2 eV. Each energy had a search for lower electronic states. rev-vdW-DF2's also tested for a magnet, and the other methods have spin only where it found one. In a bond or a structure the slab's atoms are marked (s) and the layer's (l), and z is from the slab's highest atom under the layer alone. Atoms count as bonded within 1.22 times the sum of their covalent radii plus 0.1 Å, and hollows of different stacking aren't told apart. Wavenumbers are with the slab held still, so by the reduced mass the stretch of a bond to one of its atoms is too low, by up to about half where that atom is much the lighter. The layer is held still too, so the stretch of a heavy atom's bond to one of its light atoms can be several times too low. The layer's copies are spectators, and whatever the equation names is added to them. Every structure has that same count, which stay whole on the slab but are arranged anew, and its energy is taken against the layer alone, as its own search arranged it, which needn't be the lowest way. What is added can squeeze the spectators into the rest of a small cell, which can cost more than on a wide face at this coverage. Only a metal atom that is added, bare or in a complex, may bond to spectators, and not if one of its ligands is their like. Any other bond to one counts as another species, and so as another step. Whether such a layer would form, or last at a process's temperature, isn't tested here.", "the_layer_alone_in_rev-vdW-DF2": {"copies_by_their_bonds": {"C to 1 Sc (×5)": 5}, "it_rebuilds_the_face": "It moves atoms of the slab by up to about 1.3 Å."}, "known_errors": ["Against 9 binding energies of H, O and small molecules on Ru, Rh and Ir, derived from measurements, the mean absolute error was 0.33 eV (29% of the mean size) in rev-vdW-DF2, 0.49 (43%) in r²SCAN+rVV10, 0.33 (29%) in optB88-vdW and 0.29 (25%) in RPBE. In rev-vdW-DF2, all of them were too strong. RPBE's error is mostly that of NH₃ and two alkanes, which it binds too weakly or not at all. In rev-vdW-DF2, 7 differences between them of over 0.2 eV (0.61 on average) were 25% off, and 100% had the right sign. So rev-vdW-DF2 missed our pass mark (0.2 eV and 25%, with differences under 50% off and 85% right in sign). Trends between faces are barely tested. No measured case had a halogen, a precursor or a large ligand, or was on Mo or a compound.", "In all 26 whole reactions that were checked against tabulated enthalpies (of metal halides, carbonyls and RuO₄), all four methods put the way from the gaseous precursor to the film too far uphill, by a mean 1.6 to 1.9 eV a molecule (47% to 57% of the mean size). Their spread doesn't show this error, and how it's shared among the steps is unknown.", "That check is of clean faces. Among spectators only two values were checked, water's binding among O on Ru and CO's barrier to burning among O on Rh (with 0.44 of a layer, against the measured 0.5), and the mean absolute error was 0.18 eV (20% of the mean size) in rev-vdW-DF2, 0.33 (37%) in r²SCAN+rVV10, 0.18 (21%) in optB88-vdW and 0.27 (30%) in RPBE. These are too few for a pass.", "A lower arrangement may exist. A fragment that is no step's reactant has seldom had such a start.", "Of 161 random states and tops on covered faces, a search twice as long from another seed found one lower by over 0.1 eV for 29 (18%), by 1.12 eV at most, and only a higher one for 25. It found one for 1 of the 2 that had none.", "In 14 random cases with no spin in the narrower cells, VASP's r²SCAN+rVV10 gave the saddles' heights over their two ends within 0.008 eV of this program's on average (1.0% of their mean size), and 0.04 eV at worst."], "search": "The learned potential PET-MAD relaxed 126 starts, and then 64 changes to the lowest. Some were set aside, as it broke up (2 starts). Another learned potential relaxed the lowest again. DFT relaxed 4 of the proposed structures.", "reaction": "Al(solid) + 2 CH4(g) → Al(CH3)2* + H2(g)", "its_energy_eV": {"covered": {"rev-vdW-DF2": 0.77, "r²SCAN+rVV10": 0.78, "optB88-vdW": 0.58, "RPBE": 1.92, "range": "1.34 eV, 132% of their mean size (0.20 eV without RPBE)", "signs": "agree"}, "clean": {"rev-vdW-DF2": 0.29, "r²SCAN+rVV10": 0.33, "optB88-vdW": 0.14, "RPBE": 0.91}}, "rise_from_the_clean_face_eV": {"rev-vdW-DF2": 0.47, "r²SCAN+rVV10": 0.45, "optB88-vdW": 0.43, "RPBE": 1.01, "range": "0.58 eV, 98% of their mean size (0.04 eV without RPBE)", "signs": "agree"}, "in_rev-vdW-DF2": {"bonded": "Al to 2 Al and 1 Sc; C to 1 Sc", "bonded_on_the_clean_face": "Al to 2 Al and 1 Sc; C to 1 Sc", "bonds_to_the_slab_Å": {"Al1–Al(s)": [2.65, 2.85], "Al1–Sc(s)": [2.82], "C6–Sc(s)": [2.79]}, "own_bonds_Å": {"Al1–C2": 1.99, "C2–H3": 1.1, "C2–H4": 1.1, "C2–H5": 1.1, "Al1–C6": 2.01, "C6–H7": 1.11, "C6–H8": 1.1, "C6–H9": 1.1}, "bader_charge_e": -0.23, "bader_charges_e": {"Al1": 1.29, "C2": -0.69, "H3": -0.01, "H4": -0.01, "H5": -0.01, "C6": -0.74, "H7": -0.05, "H8": 0.0, "H9": 0.0}, "work_function_eV": {"the_layer_alone": 3.78, "with_it": 3.77}, "wavenumbers_cm-1": "93 105 138 143 160 166 202 231 249 529 576 594 628 641 708 1171 1207 1343 1398 1407 1409 2828 2928 2954 2999 3002 3007", "to_the_nearest_spectators_Å": ["H8–H(l) 2.12", "H7–H(l) 2.20", "Al1–H(l) 2.89"], "structure_Å": "Al1 0.00 0.00 0.97; C2 -1.02 0.78 2.50; H3 -1.41 0.05 3.21; H4 -0.32 1.43 3.06; H5 -1.85 1.42 2.16; C6 1.78 -0.70 1.60; H7 2.61 -1.05 0.94; H8 1.54 -1.56 2.24; H9 2.22 0.08 2.24; Sc(s) 1.70 -0.62 -1.19; Al(s) -0.45 1.35 -1.26; Al(s) -1.01 -1.60 -1.16; H(l) 1.56 -3.60 1.64; H(l) 4.37 -2.35 1.14; H(l) 1.02 2.62 1.66"}, "notes": ["Some of the clean face's values are from a cell of another width."], "notes_on_the_results": {"doubts": ["Al(CH3)2*, with the layer, moves an atom of the slab by about 1.36 Å, so it doesn't simply lie on the face as that was cut."]}, "run_times": ["a search for a fragment's layers with the learned potential PET-MAD (229 atoms): 9,139 s on 16 vCPUs (AMD EPYC).", "anneals by molecular dynamics, and relaxations with a learned potential, and not DFT (177 atoms): 82 s on one shared H100.", "relaxations with a learned potential, and not DFT, 2 runs (177 to 186 atoms): 2 to 3 s each on one shared H100.", "rev-vdW-DF2 relaxation of a slab in our DFT code, 8 runs (177 to 186 atoms): 425 to 696 s each on 16 vCPUs (AMD EPYC, Intel Xeon).", "rev-vdW-DF2 single point on a slab in our DFT code, with a search for lower electronic states, 4 runs (177 to 186 atoms): 137 to 282 s each on 16 vCPUs (AMD EPYC, Intel Xeon).", "a search for a fragment's poses with the learned potential PET-MAD (121 atoms): 656 s on 16 vCPUs (AMD EPYC).", "a search for a fragment's poses among spectators with the learned potential PET-MAD (186 atoms): 2,839 s on 16 vCPUs (Intel Xeon).", "r²SCAN+rVV10 single point on a slab in our DFT code, with a search for lower electronic states, 2 runs (177 to 186 atoms): 215 to 406 s each on 16 vCPUs (Intel Xeon).", "optB88-vdW single point on a slab in our DFT code, with a search for lower electronic states, 2 runs (177 to 186 atoms): 42 to 46 s each on 16 vCPUs (AMD EPYC).", "RPBE single point on a slab in our DFT code, with a search for lower electronic states, 2 runs (177 to 186 atoms): 33 to 36 s each on 16 vCPUs (AMD EPYC).", "rev-vdW-DF2 force constants of an adsorbate by finite differences in our DFT code, 2 runs (186 atoms): 654 to 860 s each on 16 vCPUs (AMD EPYC)."]}